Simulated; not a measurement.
{"formula": "WOBr4", "space_group": "I4", "property": "infrared spectrum", "method": {"name": "r²SCAN+rVV10, from the harmonic vibrations at Γ and the Born charges, with the response to a field in r²SCAN", "program": "dft", "known_error": "In our tests of r²SCAN on 200 measured infrared and Raman lines of 41 crystals, half of the frequencies were within 1.6% and nine in ten within 7%, soft ones worst, but no intensity was compared with a measurement."}, "notes": ["By symmetry, the optical modes are 3B, seen in Raman spectra alone; and 4A + 4E, seen in both Raman and infrared spectra.", "Only a few kinds of bond are examined in naming a mode's motion, so it may also stretch others.", "The lines are at their harmonic, transverse frequencies. Stability away from Γ wasn't calculated. Intensities are areas, averaged over directions and for a mole of the formula as it's written. A relative one has the largest as 100, and is null where symmetry forbids the line. Brackets give the direction of the field that is absorbed. Only the main shares of the kinetic energy are given.", "The values leave out spin–orbit coupling.", "The remaining notes are on the crystal's structure and ground state.", "The gap of a halide in r²SCAN+rVV10 is typically 25 to 35% too narrow, by our tests.", "With spin–orbit coupling a gap in r²SCAN+rVV10 is usually too narrow, so it needn't be nearer the real one than the gap without."], "values": {"infrared_active_lines": 8, "strongest_line_cm-1": 734, "its_intensity_km_per_mol": 2790, "total_intensity_km_per_mol": 3671, "highest_polar_longitudinal_frequency_cm-1": 841, "lines": [{"frequency_cm-1": 63, "symmetry": "A (∥ c)", "relative_intensity": 0, "raman_active": true, "kinetic_energy": "Br 100%"}, {"frequency_cm-1": 70, "symmetry": "B", "relative_intensity": null, "raman_active": true, "kinetic_energy": "Br 100%"}, {"frequency_cm-1": 84, "symmetry": "E (⊥ c)", "relative_intensity": 0, "raman_active": true, "kinetic_energy": "Br 98%"}, {"frequency_cm-1": 97, "symmetry": "E (⊥ c)", "relative_intensity": 2, "raman_active": true, "kinetic_energy": "Br 76%, W 21%"}, {"frequency_cm-1": 116, "symmetry": "A (∥ c)", "relative_intensity": 2, "raman_active": true, "kinetic_energy": "W 58%, Br 40%"}, {"frequency_cm-1": 138, "symmetry": "B", "relative_intensity": null, "raman_active": true, "kinetic_energy": "Br 100%"}, {"frequency_cm-1": 193, "symmetry": "B", "relative_intensity": null, "raman_active": true, "kinetic_energy": "Br 100%"}, {"frequency_cm-1": 233, "symmetry": "E (⊥ c)", "relative_intensity": 24, "raman_active": true, "kinetic_energy": "Br 63%, W 37%"}, {"frequency_cm-1": 238, "symmetry": "A (∥ c)", "relative_intensity": 0, "raman_active": true, "kinetic_energy": "Br 98%"}, {"frequency_cm-1": 353, "symmetry": "E (⊥ c)", "relative_intensity": 4, "raman_active": true, "kinetic_energy": "O 93%"}, {"frequency_cm-1": 734, "symmetry": "A (∥ c)", "relative_intensity": 100, "raman_active": true, "kinetic_energy": "O 95%", "motion": "stretches W–O"}]}, "structure": {"cell": {"a": 9.03, "c": 3.85}, "sites": [["W", "2a", 0, 0, 0], ["O", "2a", 0, 0, 0.4557], ["Br", "8c", 0.0715, 0.7388, 0.9377]], "relaxed_in": "r²SCAN+rVV10", "starting_structure": "a calculated one from the Materials Project"}, "ground_state": {"method": "r²SCAN+rVV10", "program": "dft", "energy_above_hull_meV_per_atom": 0, "magnetic_order": "none"}, "notes_on_the_results": {"notes": ["The Born charges, as means over directions and each element's atoms, are 6.88 for W, −2.63 for O and −1.06 for Br. A line's dipole needn't follow from the mean Born charges, since their principal values run from −6.45 to −0.72 for O and from −2.46 to −0.25 for Br."]}, "run_times": {"this_property": ["r²SCAN+rVV10 finite-difference Γ-point phonons with their ground state (6 atoms, 160 k-points): 21 s on 16 vCPUs (AMD EPYC).", "r²SCAN DFPT permittivity and Born charges with their ground state (6 atoms, 160 k-points, further k-points of its own for the field's response): 9 s on 16 vCPUs (AMD EPYC).", "Together these used 8.0 vCPU-minutes."]}}